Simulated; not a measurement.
{"material": "amorphous GaScO₃ on InAs", "family": "amorphous insulators on silicon, germanium and other cubic channels", "design": {"channel": "InAs", "host": "Sc", "guest": "Ga", "share": 0.5, "nitrogen": 0}, "what": "one cell of amorphous GaScO₃", "formula": "Ga23Sc23O69", "method": "Quenched from the melt with the learned potential PET-MAD, which also gave the vibrations, and relaxed with its cell in r²SCAN (our DFT code). The gap with vibrations is from one snapshot, so its difference from the gap at rest is noisy. A gap is at Γ. It passes over one filled level for every 20 anions, and up to as many empty ones that are spread over fewer than ten atoms. The optical permittivity is from r²SCAN in VASP.", "check_against_measurements": {"summary": "This method failed its check, against internal photoemission from one group on 12 channels and photoemission from seven groups on silicon. Between channels, a change in the insulator's conduction edge over the channel's valence edge was 0.68 eV off (root mean square), where 0.5 was allowed and predicting no change gives 0.70. A change of insulator was 0.69 eV off for electrons, against 0.64, and 0.87 for holes, against 0.92. Without silica, both were about twice as far off as predicting no change. Against internal photoemission, the conduction edges of insulators other than silica lay 0.5 eV too low on silicon, on average, and 0.5 eV too high on germanium. Barriers for holes were 0.7 eV too high on average, and Al₂O₃'s and HfO₂'s on silicon 0.9 to 2.3 eV too high. Nine of the alloy channels weren't compared, SiGe among them. The channel's gap, which the barrier for electrons subtracts, is unchecked, as are the density, the permittivity and the bonds.", "properties": {}}, "caveats": ["By our own rule, a cell is partly crystallised if its cations' strongest Bragg peak is over half a perfect crystal's. Glassy ones have 0.15 to 0.4 of it, and some lie between.", "The hybrid's gaps of these glasses can miss those of real films by about 2 eV either way. Silica's is 9.9 eV against a measured 8.9 (Afanas'ev and Stesmans, 2000)."], "quench_ps": 14.1, "partly_crystallised": false, "density_g_cm3": 4.203, "optical_permittivity_zz": 3.67, "gap_ev": {"r2scan": 3.694, "hse06": 4.792, "dielectric_dependent_pbe0": 5.752, "dielectric_dependent_pbe0_with_vibrations": 5.282}, "cations": {"Ga": {"anions_around": 4.174, "median_bond_angstrom": 1.858}, "Sc": {"anions_around": 5.826, "median_bond_angstrom": 2.121}}, "largest_force_left_ev_angstrom": 0.046, "structure_from_learned_potential": {"lattice_angstrom": [[11.399, 0.0, 0.0], [0.0, 11.399, 0.0], [0.0, 0.0, 11.399]], "sites_fractional": [["O", 0.4871, 0.6244, 0.814], ["O", 0.9954, 0.434, 0.3319], ["O", 0.4773, 0.8923, 0.903], ["O", 0.9139, 0.6786, 0.2102], ["Ga", 0.5596, 0.7663, 0.8465], ["O", 0.2786, 0.4359, 0.2754], ["O", 0.757, 0.9857, 0.5964], ["Ga", 0.0693, 0.2887, 0.846], ["Sc", 0.2678, 0.3241, 0.6427], ["Ga", 0.1293, 0.3982, 0.2435], ["O", 0.8871, 0.0823, 0.2708], ["Ga", 0.8294, 0.4855, 0.8857], ["Sc", 0.8601, 0.052, 0.4478], ["O", 0.9856, 0.0074, 0.5929], ["Ga", 0.4971, 0.7473, 0.5878], ["O", 0.2811, 0.4747, 0.5219], ["Ga", 0.9964, 0.4803, 0.6545], ["Sc", 0.709, 0.0463, 0.1895], ["Ga", 0.7597, 0.0935, 0.7241], ["Ga", 0.7666, 0.3255, 0.5651], ["O", 0.1129, 0.5941, 0.6505], ["O", 0.0454, 0.0371, 0.0923], ["O", 0.7858, 0.8783, 0.1788], ["O", 0.9107, 0.8751, 0.3965], ["Sc", 0.2208, 0.6382, 0.5062], ["Sc", 0.9357, 0.029, 0.9537], ["O", 0.09, 0.5217, 0.1423], ["O", 0.7834, 0.2318, 0.4263], ["O", 0.4111, 0.3717, 0.727], ["O", 0.6295, 0.1264, 0.8083], ["O", 0.5168, 0.067, 0.5797], ["Ga", 0.0435, 0.6805, 0.773], ["O", 0.1153, 0.8284, 0.7836], ["Sc", 0.6273, 0.5663, 0.3987], ["Sc", 0.6427, 0.3125, 0.3365], ["O", 0.9468, 0.8474, 0.9907], ["Sc", 0.4841, 0.0107, 0.7655], ["Sc", 0.2749, 0.8745, 0.2788], ["O", 0.7654, 0.4683, 0.3042], ["O", 0.228, 0.2655, 0.826], ["O", 0.8824, 0.4456, 0.5491], ["O", 0.7777, 0.6593, 0.4422], ["O", 0.9068, 0.3236, 0.1477], ["O", 0.6515, 0.7459, 0.9837], ["Ga", 0.2333, 0.8429, 0.6717], ["Sc", 0.2238, 0.0792, 0.8154], ["O", 0.3352, 0.7344, 0.6075], ["O", 0.8001, 0.0948, 0.034], ["O", 0.1428, 0.8443, 0.5304], ["O", 0.0658, 0.3371, 0.6817], ["Sc", 0.8202, 0.744, 0.0606], ["Sc", 0.1501, 0.0271, 0.4851], ["Sc", 0.5328, 0.7333, 0.1221], ["Sc", 0.1239, 0.8247, 0.9826], ["O", 0.1255, 0.8123, 0.165], ["Sc", 0.7368, 0.8036, 0.3436], ["O", 0.3921, 0.1173, 0.8842], ["O", 0.1804, 0.1432, 0.6305], ["O", 0.1119, 0.2417, 0.241], ["O", 0.6857, 0.5252, 0.8207], ["Ga", 0.9921, 0.7815, 0.5008], ["Ga", 0.0163, 0.1783, 0.6237], ["O", 0.3866, 0.8293, 0.1455], ["Ga", 0.6168, 0.9636, 0.5109], ["O", 0.6649, 0.3344, 0.6923], ["O", 0.5033, 0.5674, 0.0732], ["O", 0.1194, 0.6523, 0.9233], ["O", 0.5429, 0.0305, 0.1243], ["O", 0.7905, 0.3228, 0.9184], ["O", 0.6971, 0.9893, 0.3696], ["O", 0.4125, 0.2743, 0.0999], ["O", 0.8267, 0.5652, 0.0244], ["O", 0.8554, 0.2079, 0.6592], ["Ga", 0.1433, 0.5064, 0.9852], ["Ga", 0.8959, 0.9084, 0.6826], ["Ga", 0.4171, 0.1192, 0.4616], ["Sc", 0.8877, 0.4971, 0.1723], ["O", 0.3112, 0.0604, 0.1761], ["O", 0.6234, 0.6946, 0.2602], ["Ga", 0.6503, 0.2855, 0.8417], ["Sc", 0.937, 0.2523, 0.3128], ["O", 0.3183, 0.9711, 0.7098], ["Ga", 0.1561, 0.0987, 0.1906], ["O", 0.2427, 0.7101, 0.343], ["Ga", 0.3694, 0.4006, 0.4079], ["O", 0.9294, 0.557, 0.7808], ["O", 0.2893, 0.4421, 0.0005], ["O", 0.5071, 0.1808, 0.3391], ["Ga", 0.4562, 0.15, 0.1889], ["Sc", 0.3899, 0.9725, 0.0269], ["O", 0.5428, 0.3688, 0.9271], ["Ga", 0.8868, 0.5407, 0.4153], ["O", 0.2266, 0.96, 0.9511], ["O", 0.6381, 0.4079, 0.4937], ["Sc", 0.5532, 0.4738, 0.6779], ["O", 0.5327, 0.5963, 0.5513], ["O", 0.5661, 0.8427, 0.7017], ["O", 0.0351, 0.1323, 0.8411], ["O", 0.0254, 0.4073, 0.935], ["Sc", 0.4019, 0.4395, 0.1449], ["O", 0.1202, 0.9871, 0.3112], ["O", 0.9269, 0.7587, 0.6493], ["O", 0.8383, 0.9788, 0.8105], ["Ga", 0.7924, 0.2523, 0.066], ["Sc", 0.9698, 0.9274, 0.2168], ["Ga", 0.5634, 0.5344, 0.9273], ["O", 0.573, 0.8189, 0.4619], ["O", 0.3181, 0.9987, 0.4233], ["O", 0.0141, 0.1699, 0.4565], ["Sc", 0.09, 0.667, 0.2522], ["O", 0.5, 0.4396, 0.3146], ["O", 0.0303, 0.641, 0.4291], ["O", 0.3458, 0.2615, 0.4912], ["O", 0.6786, 0.2347, 0.1808], ["Sc", 0.3777, 0.3011, 0.912]]}, "structure_after_r2scan": {"lattice_angstrom": [[11.372, -0.176, 0.02], [-0.176, 11.392, 0.154], [0.02, 0.154, 11.414]], "sites_fractional": [["O", 0.4794, 0.6341, 0.8184], ["O", 0.9977, 0.4386, 0.3286], ["O", 0.4759, 0.8951, 0.9045], ["O", 0.915, 0.6748, 0.2098], ["Ga", 0.5587, 0.7727, 0.8502], ["O", 0.2812, 0.4397, 0.2722], ["O", 0.756, 0.9834, 0.6], ["Ga", 0.0716, 0.2876, 0.8437], ["Sc", 0.2681, 0.3232, 0.6399], ["Ga", 0.1305, 0.4023, 0.2401], ["O", 0.8868, 0.0842, 0.2725], ["Ga", 0.8185, 0.4918, 0.8828], ["Sc", 0.8598, 0.0509, 0.45], ["O", 0.9856, 0.0058, 0.5952], ["Ga", 0.4969, 0.7398, 0.5948], ["O", 0.2775, 0.4737, 0.5181], ["Ga", 0.9962, 0.4783, 0.6533], ["Sc", 0.7103, 0.0459, 0.1914], ["Ga", 0.7611, 0.0886, 0.7273], ["Ga", 0.7684, 0.322, 0.5645], ["O", 0.1125, 0.5959, 0.6512], ["O", 0.0442, 0.0439, 0.0936], ["O", 0.7871, 0.879, 0.1839], ["O", 0.9076, 0.8753, 0.4003], ["Sc", 0.2203, 0.6389, 0.5073], ["Sc", 0.9361, 0.0282, 0.9547], ["O", 0.0949, 0.5267, 0.1381], ["O", 0.7846, 0.2326, 0.4262], ["O", 0.4139, 0.3695, 0.7237], ["O", 0.6317, 0.1232, 0.8103], ["O", 0.5195, 0.0679, 0.5793], ["Ga", 0.0432, 0.6785, 0.7727], ["O", 0.1145, 0.8288, 0.7828], ["Sc", 0.6241, 0.5636, 0.3968], ["Sc", 0.6454, 0.3122, 0.3349], ["O", 0.9478, 0.8476, 0.9945], ["Sc", 0.4825, 0.0118, 0.7638], ["Sc", 0.2728, 0.8778, 0.2767], ["O", 0.7659, 0.469, 0.3019], ["O", 0.2292, 0.2635, 0.8239], ["O", 0.8833, 0.4453, 0.5467], ["O", 0.7751, 0.6564, 0.4405], ["O", 0.9108, 0.326, 0.1482], ["O", 0.652, 0.7546, 0.9864], ["Ga", 0.2336, 0.8415, 0.6702], ["Sc", 0.2227, 0.0773, 0.8127], ["O", 0.3338, 0.7343, 0.6087], ["O", 0.8024, 0.0967, 0.0338], ["O", 0.1418, 0.8446, 0.5306], ["O", 0.067, 0.3369, 0.6794], ["Sc", 0.8172, 0.7455, 0.0653], ["Sc", 0.15, 0.0279, 0.4851], ["Sc", 0.529, 0.7343, 0.1212], ["Sc", 0.1232, 0.8202, 0.9834], ["O", 0.1245, 0.8161, 0.1677], ["Sc", 0.731, 0.8053, 0.3493], ["O", 0.3921, 0.1174, 0.8809], ["O", 0.1811, 0.1446, 0.6288], ["O", 0.1154, 0.2449, 0.242], ["O", 0.6795, 0.5337, 0.8144], ["Ga", 0.9894, 0.7803, 0.5034], ["Ga", 0.0172, 0.176, 0.6245], ["O", 0.3837, 0.8294, 0.1444], ["Ga", 0.6149, 0.9604, 0.5162], ["O", 0.6737, 0.3348, 0.6959], ["O", 0.5067, 0.5667, 0.0706], ["O", 0.1204, 0.6506, 0.9215], ["O", 0.5426, 0.031, 0.1258], ["O", 0.7883, 0.3281, 0.9205], ["O", 0.6959, 0.99, 0.3728], ["O", 0.4136, 0.2709, 0.0986], ["O", 0.8255, 0.5687, 0.0208], ["O", 0.8567, 0.2046, 0.6579], ["Ga", 0.1488, 0.5045, 0.9829], ["Ga", 0.8933, 0.9047, 0.6855], ["Ga", 0.4187, 0.1212, 0.4634], ["Sc", 0.8889, 0.498, 0.1678], ["O", 0.3097, 0.0585, 0.1753], ["O", 0.6185, 0.6967, 0.2612], ["Ga", 0.6506, 0.2809, 0.8443], ["Sc", 0.9395, 0.253, 0.314], ["O", 0.3169, 0.9721, 0.7085], ["Ga", 0.157, 0.1035, 0.1907], ["O", 0.2416, 0.7125, 0.3444], ["Ga", 0.368, 0.4035, 0.4062], ["O", 0.9306, 0.5497, 0.7807], ["O", 0.2938, 0.4403, 0.9989], ["O", 0.509, 0.1795, 0.3377], ["Ga", 0.4576, 0.1475, 0.1896], ["Sc", 0.389, 0.9749, 0.0255], ["O", 0.5437, 0.368, 0.9226], ["Ga", 0.885, 0.5419, 0.4109], ["O", 0.2237, 0.96, 0.952], ["O", 0.638, 0.4036, 0.4948], ["Sc", 0.5592, 0.4646, 0.6705], ["O", 0.5297, 0.592, 0.5494], ["O", 0.563, 0.8459, 0.7013], ["O", 0.0337, 0.1302, 0.8354], ["O", 0.0345, 0.3998, 0.9378], ["Sc", 0.4053, 0.4355, 0.1431], ["O", 0.1184, 0.9904, 0.3129], ["O", 0.9238, 0.756, 0.6526], ["O", 0.8372, 0.973, 0.8134], ["Ga", 0.7979, 0.2527, 0.0663], ["Sc", 0.9691, 0.9303, 0.2201], ["Ga", 0.5554, 0.535, 0.9208], ["O", 0.5733, 0.8154, 0.4673], ["O", 0.3169, 0.0015, 0.4247], ["O", 0.015, 0.1706, 0.4569], ["Sc", 0.0903, 0.6659, 0.254], ["O", 0.5023, 0.4378, 0.313], ["O", 0.0271, 0.6433, 0.4306], ["O", 0.3504, 0.2627, 0.4915], ["O", 0.6836, 0.2336, 0.1825], ["Sc", 0.3772, 0.2991, 0.9109]]}, "run_times": ["r²SCAN and HSE06 on the channel's crystal in our DFT code (8 atoms): 52 s on 16 vCPUs (AMD EPYC).", "melt, quench and vibrations of the glass with PET-MAD, 6 runs (115 atoms): 1,742 to 2,979 s each on 4 vCPUs (AMD EPYC, Intel Xeon).", "r²SCAN relaxation of the glass in our DFT code, 6 runs (115 atoms): 110 to 466 s each on 16 vCPUs (AMD EPYC, Intel Xeon).", "levels of the glass in our DFT code, once with HSE06 and twice with dielectric-dependent PBE0, 6 runs (115 atoms): 327 to 579 s each on 16 vCPUs (AMD EPYC).", "melt and quench of the insulator on the channel with PET-MAD, 10 runs (270 atoms): 795 to 1,734 s each on 16 vCPUs (AMD EPYC, Intel Xeon).", "r²SCAN relaxation of the stack in our DFT code, 10 runs (270 atoms): 288 to 1,091 s each on 16 vCPUs (AMD EPYC, Intel Xeon)."]}